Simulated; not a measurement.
{"material": "amorphous Lu₂Zn₂O₅ on Si", "family": "amorphous insulators on silicon, germanium and other cubic channels", "design": {"channel": "Si", "host": "Lu", "guest": "Zn", "share": 0.5, "nitrogen": 0}, "what": "one periodic stack of amorphous Lu₂Zn₂O₅ and Si(001), with two interfaces", "formula": "Lu28Zn28O86Si88", "method": "A stack is periodic, with two abrupt interfaces on Si(001), and has no native oxide, interlayer, hydrogen or fixed charge. The insulator has just enough extra anions to take the electrons of the faces' cut bonds. The insulator was melted and quenched between the faces by the learned potential PET-MAD, with every mass set to 25 u, under restraints that keep the channel whole, its back bonds free of anions, the anions apart and the film unpolarised. Then r²SCAN relaxed it for up to about eight steps at one k-point, with the channel's inner planes held, and lined up the two sides by the potentials at their atoms. The insulator's edges are medians over 6 cells of the glass alone, which PET-MAD quenched and r²SCAN relaxed. They are from PBE0 with 1/ε∞ of exact exchange, in one snapshot of PET-MAD's zero-point and 300 K vibrations. The channel's edges are HSE06's at r²SCAN's lattice, with the valence edge raised as spin–orbit coupling raises r²SCAN's. The code is our DFT code, but for the channel's lattice and spin–orbit shift and the glass's ε∞, which are VASP's.", "check_against_measurements": {"summary": "This method failed its check, against internal photoemission from one group on 12 channels and photoemission from seven groups on silicon. Between channels, a change in the insulator's conduction edge over the channel's valence edge was 0.68 eV off (root mean square), where 0.5 was allowed and predicting no change gives 0.70. A change of insulator was 0.69 eV off for electrons, against 0.64, and 0.87 for holes, against 0.92. Without silica, both were about twice as far off as predicting no change. Against internal photoemission, the conduction edges of insulators other than silica lay 0.5 eV too low on silicon, on average, and 0.5 eV too high on germanium. Barriers for holes were 0.7 eV too high on average, and Al₂O₃'s and HfO₂'s on silicon 0.9 to 2.3 eV too high. Nine of the alloy channels weren't compared, SiGe among them. The channel's gap, which the barrier for electrons subtracts, is unchecked, as are the density, the permittivity and the bonds.", "properties": {}}, "caveats": ["The potential feels no long-range field, and it sets where the ions near the interface end up, and so the interface's dipole. Melting eight pairs again in r²SCAN moved their mean barriers by up to 0.7 eV, and the standard errors leave that out.", "A stack has a gap if r²SCAN gives it over 0.3 eV at its one k-point. The others are averaged in, and the mean is unsound if they are the majority.", "By our own rule, a cell is partly crystallised if its cations' strongest Bragg peak is over half a perfect crystal's. Glassy ones have 0.15 to 0.4 of it, and some lie between.", "The hybrid's gaps of these glasses can miss those of real films by about 2 eV either way. Silica's is 9.9 eV against a measured 8.9 (Afanas'ev and Stesmans, 2000)."], "against_photoemission": "This very pair wasn't compared. In the check's LaLuO₃ on Si, the insulator's conduction edge over the channel's valence edge is 0.12 eV below one group's measured value, and the barrier for holes is 0.21 eV above what follows from that group's gap of the insulator. In the check's Lu₂O₃ on Si, the insulator's conduction edge over the channel's valence edge is 0.32 eV below one group's measured value, and the barrier for holes is 0.57 eV above what follows from that group's gap of the insulator. This design may miss by another amount.", "this_stack": {"electron_barrier_ev": 1.607, "hole_barrier_ev": 1.675, "r2scan_gap_at_one_k_point_ev": 0.063}, "mean_of_all_stacks": {"electron_barrier_ev": 0.753, "hole_barrier_ev": 2.529, "percent_with_a_gap": 60.0}, "partly_crystallised": false, "strongest_bragg_peak_of_the_cations": 0.193, "mean_atom_of_the_channel_faces": {"bonds_to_insulator_anions": 2.0, "bonds_to_insulator_cations": 0.0, "bonds_along_the_face": 0.0, "share_with_under_four_bonds": 0.0}, "largest_force_left_ev_angstrom": 0.047, "quench_ps": 14.4, "structure_from_learned_potential": {"lattice_angstrom": [[10.88, 0.0, 0.0], [0.0, 10.88, 0.0], [0.0, 0.0, 31.619]], "sites_fractional": [["Si", 0.0241, 0.0316, 0.4271], ["Si", 0.2295, 0.245, 0.4351], ["Si", 0.0203, 0.5238, 0.4288], ["Si", 0.2339, 0.7378, 0.4312], ["Si", 0.5179, 0.027, 0.4361], ["Si", 0.7292, 0.2377, 0.4305], ["Si", 0.5301, 0.5206, 0.4282], ["Si", 0.7247, 0.7422, 0.4297], ["Si", 0.1276, 0.3801, 0.3874], ["Si", 0.3743, 0.1326, 0.3924], ["Si", 0.1293, 0.8807, 0.3876], ["Si", 0.3768, 0.6271, 0.389], ["Si", 0.6291, 0.3771, 0.3853], ["Si", 0.874, 0.1322, 0.3872], ["Si", 0.6172, 0.8837, 0.3885], ["Si", 0.8751, 0.6346, 0.3886], ["Si", 0.0012, 0.2546, 0.3444], ["Si", 0.2561, 0.0051, 0.3456], ["Si", 0.0017, 0.7551, 0.3447], ["Si", 0.2542, 0.5019, 0.3446], ["Si", 0.4981, 0.2509, 0.3452], ["Si", 0.7504, 0.0011, 0.3451], ["Si", 0.4988, 0.7532, 0.3448], ["Si", 0.7557, 0.504, 0.3443], ["Si", 0.125, 0.125, 0.3011], ["Si", 0.375, 0.375, 0.3011], ["Si", 0.125, 0.625, 0.3011], ["Si", 0.375, 0.875, 0.3011], ["Si", 0.625, 0.125, 0.3011], ["Si", 0.875, 0.375, 0.3011], ["Si", 0.625, 0.625, 0.3011], ["Si", 0.875, 0.875, 0.3011], ["Si", 0.0, 0.0, 0.2581], ["Si", 0.25, 0.25, 0.2581], ["Si", 0.0, 0.5, 0.2581], ["Si", 0.25, 0.75, 0.2581], ["Si", 0.5, 0.0, 0.2581], ["Si", 0.75, 0.25, 0.2581], ["Si", 0.5, 0.5, 0.2581], ["Si", 0.75, 0.75, 0.2581], ["Si", 0.125, 0.375, 0.2151], ["Si", 0.375, 0.125, 0.2151], ["Si", 0.125, 0.875, 0.2151], ["Si", 0.375, 0.625, 0.2151], ["Si", 0.625, 0.375, 0.2151], ["Si", 0.875, 0.125, 0.2151], ["Si", 0.625, 0.875, 0.2151], ["Si", 0.875, 0.625, 0.2151], ["Si", 0.0, 0.25, 0.172], ["Si", 0.25, 0.0, 0.172], ["Si", 0.0, 0.75, 0.172], ["Si", 0.25, 0.5, 0.172], ["Si", 0.5, 0.25, 0.172], ["Si", 0.75, 0.0, 0.172], ["Si", 0.5, 0.75, 0.172], ["Si", 0.75, 0.5, 0.172], ["Si", 0.125, 0.125, 0.129], ["Si", 0.375, 0.375, 0.129], ["Si", 0.125, 0.625, 0.129], ["Si", 0.375, 0.875, 0.129], ["Si", 0.625, 0.125, 0.129], ["Si", 0.875, 0.375, 0.129], ["Si", 0.625, 0.625, 0.129], ["Si", 0.875, 0.875, 0.129], ["Si", 0.998, 0.0011, 0.085], ["Si", 0.248, 0.2526, 0.0847], ["Si", 0.998, 0.5024, 0.0853], ["Si", 0.2506, 0.7489, 0.0862], ["Si", 0.4951, 0.0038, 0.0878], ["Si", 0.7503, 0.25, 0.0856], ["Si", 0.5002, 0.4998, 0.0841], ["Si", 0.7496, 0.7495, 0.0848], ["Si", 0.1235, 0.3788, 0.0416], ["Si", 0.3706, 0.1226, 0.0429], ["Si", 0.1244, 0.8738, 0.0438], ["Si", 0.3723, 0.6243, 0.0411], ["Si", 0.6273, 0.3739, 0.0413], ["Si", 0.8736, 0.1257, 0.0412], ["Si", 0.62, 0.881, 0.046], ["Si", 0.8715, 0.6232, 0.0401], ["Si", 0.9869, 0.2655, 0.9984], ["Si", 0.2645, 0.9778, 0.9993], ["Si", 0.0149, 0.7376, 0.9999], ["Si", 0.2237, 0.5256, 0.9967], ["Si", 0.5141, 0.2292, 0.0015], ["Si", 0.7195, 0.0217, 0.0008], ["Si", 0.4811, 0.775, 0.0029], ["Si", 0.7743, 0.4711, 0.9956], ["Zn", 0.6646, 0.7021, 0.8247], ["O", 0.4886, 0.4791, 0.7074], ["O", 0.2525, 0.0247, 0.8679], ["O", 0.0882, 0.676, 0.6885], ["Zn", 0.6054, 0.334, 0.5908], ["Zn", 0.914, 0.6437, 0.5553], ["O", 0.3288, 0.1674, 0.7757], ["O", 0.3566, 0.9005, 0.7981], ["Lu", 0.8838, 0.1454, 0.5962], ["O", 0.9095, 0.3147, 0.8843], ["Lu", 0.8955, 0.5747, 0.6829], ["O", 0.6338, 0.0209, 0.8642], ["Lu", 0.8109, 0.4815, 0.8825], ["O", 0.6949, 0.6999, 0.886], ["O", 0.0871, 0.1938, 0.8262], ["O", 0.0533, 0.5137, 0.5578], ["O", 0.7711, 0.5524, 0.5407], ["O", 0.4946, 0.0007, 0.6755], ["O", 0.9719, 0.0069, 0.5615], ["O", 0.7655, 0.2898, 0.477], ["Lu", 0.5797, 0.8945, 0.5366], ["Zn", 0.0368, 0.0062, 0.6727], ["Lu", 0.6818, 0.6407, 0.5988], ["Lu", 0.056, 0.809, 0.7386], ["Zn", 0.8471, 0.5069, 0.7739], ["O", 0.0566, 0.8779, 0.6296], ["O", 0.2137, 0.0084, 0.9525], ["O", 0.2716, 0.7728, 0.4784], ["O", 0.9168, 0.9578, 0.7198], ["O", 0.0406, 0.9114, 0.7981], ["O", 0.4457, 0.2861, 0.9621], ["O", 0.7534, 0.9558, 0.9562], ["O", 0.2301, 0.7228, 0.5751], ["O", 0.053, 0.2146, 0.737], ["O", 0.0054, 0.2509, 0.5419], ["Zn", 0.663, 0.19, 0.5204], ["O", 0.7957, 0.1214, 0.8055], ["O", 0.3726, 0.7205, 0.7229], ["Lu", 0.7758, 0.1759, 0.8705], ["O", 0.6585, 0.8114, 0.713], ["Zn", 0.2142, 0.1269, 0.7305], ["O", 0.8456, 0.4142, 0.7203], ["O", 0.2354, 0.7373, 0.885], ["O", 0.7431, 0.1849, 0.7106], ["O", 0.0064, 0.1799, 0.6506], ["O", 0.0175, 0.7691, 0.5322], ["Lu", 0.652, 0.3727, 0.6967], ["O", 0.5544, 0.7366, 0.9607], ["O", 0.1964, 0.9562, 0.7156], ["Zn", 0.4141, 0.3699, 0.5115], ["Zn", 0.254, 0.602, 0.6966], ["Zn", 0.6933, 0.949, 0.8096], ["O", 0.7312, 0.5113, 0.9486], ["O", 0.2664, 0.2725, 0.601], ["O", 0.7003, 0.5529, 0.6639], ["O", 0.5135, 0.4678, 0.4759], ["O", 0.5105, 0.7178, 0.6318], ["Zn", 0.2672, 0.268, 0.8243], ["O", 0.7501, 0.8025, 0.4748], ["O", 0.9755, 0.9928, 0.4731], ["Zn", 0.1463, 0.6062, 0.9141], ["O", 0.3019, 0.4976, 0.5345], ["Lu", 0.1675, 0.6389, 0.5158], ["O", 0.8888, 0.6718, 0.6189], ["O", 0.5523, 0.4926, 0.578], ["O", 0.4772, 0.9869, 0.4836], ["Zn", 0.4098, 0.6895, 0.8668], ["O", 0.1988, 0.323, 0.8829], ["Zn", 0.9221, 0.9357, 0.9307], ["Lu", 0.5442, 0.4281, 0.8257], ["Lu", 0.1712, 0.3428, 0.6562], ["O", 0.1761, 0.6965, 0.7881], ["O", 0.4948, 0.2337, 0.5388], ["Lu", 0.3842, 0.3406, 0.7401], ["O", 0.8816, 0.369, 0.9866], ["O", 0.7931, 0.006, 0.6344], ["O", 0.0162, 0.4595, 0.6485], ["Lu", 0.8742, 0.3888, 0.5231], ["Zn", 0.3447, 0.6213, 0.7803], ["O", 0.5628, 0.0254, 0.7722], ["Zn", 0.0748, 0.6051, 0.8234], ["Zn", 0.6614, 0.1774, 0.7682], ["O", 0.1229, 0.1389, 0.4435], ["O", 0.6184, 0.1272, 0.9869], ["O", 0.7214, 0.0317, 0.5291], ["O", 0.9808, 0.4703, 0.4737], ["Zn", 0.0924, 0.3823, 0.7547], ["O", 0.735, 0.5332, 0.8186], ["O", 0.0532, 0.2035, 0.9599], ["Zn", 0.4912, 0.8881, 0.6302], ["Lu", 0.1749, 0.3472, 0.549], ["Lu", 0.6302, 0.868, 0.9087], ["O", 0.4515, 0.8598, 0.8857], ["O", 0.4677, 0.5251, 0.8893], ["Zn", 0.8756, 0.8593, 0.6149], ["Lu", 0.3899, 0.6031, 0.5868], ["Lu", 0.1373, 0.8994, 0.5692], ["O", 0.6306, 0.6278, 0.4405], ["O", 0.2668, 0.5339, 0.6369], ["Lu", 0.1081, 0.144, 0.8972], ["O", 0.3737, 0.8742, 0.9876], ["O", 0.2153, 0.4355, 0.7177], ["Lu", 0.3979, 0.9219, 0.7345], ["Lu", 0.0982, 0.6318, 0.622], ["O", 0.4633, 0.992, 0.5826], ["O", 0.1173, 0.6322, 0.9847], ["O", 0.1277, 0.6276, 0.4422], ["Zn", 0.6022, 0.5728, 0.5165], ["O", 0.007, 0.4553, 0.7986], ["Zn", 0.9104, 0.2486, 0.6989], ["O", 0.2634, 0.2924, 0.4828], ["O", 0.6242, 0.1342, 0.4427], ["Lu", 0.9777, 0.0877, 0.7847], ["O", 0.9332, 0.0489, 0.8893], ["O", 0.2599, 0.4952, 0.9483], ["O", 0.6719, 0.3432, 0.8696], ["O", 0.0129, 0.5623, 0.8772], ["O", 0.9713, 0.7949, 0.9561], ["O", 0.7487, 0.8131, 0.5696], ["Lu", 0.8611, 0.9008, 0.5179], ["Lu", 0.547, 0.6588, 0.6946], ["O", 0.7613, 0.2806, 0.5687], ["Zn", 0.0662, 0.1051, 0.5137], ["O", 0.8936, 0.6733, 0.7459], ["Lu", 0.4158, 0.159, 0.6335], ["Lu", 0.3729, 0.3628, 0.9082], ["O", 0.4946, 0.6417, 0.8138], ["Lu", 0.4396, 0.0537, 0.8331], ["Zn", 0.3016, 0.9027, 0.9136], ["Zn", 0.7685, 0.7889, 0.7607], ["Zn", 0.3859, 0.0905, 0.5308], ["Zn", 0.0466, 0.3646, 0.8518], ["Lu", 0.7149, 0.9966, 0.6937], ["O", 0.3418, 0.4396, 0.797], ["O", 0.565, 0.2704, 0.645], ["O", 0.2202, 0.0512, 0.5374], ["O", 0.4343, 0.2527, 0.853], ["O", 0.5265, 0.7088, 0.5447], ["O", 0.5799, 0.3302, 0.7642], ["Lu", 0.1988, 0.8643, 0.831], ["O", 0.3096, 0.2162, 0.6866], ["Zn", 0.59, 0.5953, 0.9249]]}, "structure_after_r2scan": {"lattice_angstrom": [[10.88, 0.0, 0.0], [0.0, 10.88, 0.0], [0.0, 0.0, 31.619]], "sites_fractional": [["Si", 0.0217, 0.0247, 0.4274], ["Si", 0.2276, 0.2372, 0.4351], ["Si", 0.0172, 0.5158, 0.4283], ["Si", 0.2304, 0.7288, 0.4325], ["Si", 0.5193, 0.0192, 0.4364], ["Si", 0.7291, 0.2315, 0.4316], ["Si", 0.5285, 0.5146, 0.4283], ["Si", 0.7226, 0.7375, 0.4301], ["Si", 0.1275, 0.3747, 0.3867], ["Si", 0.3745, 0.1269, 0.3921], ["Si", 0.1287, 0.8747, 0.3881], ["Si", 0.3746, 0.6228, 0.389], ["Si", 0.6296, 0.3721, 0.3856], ["Si", 0.8731, 0.128, 0.3872], ["Si", 0.6177, 0.8798, 0.3875], ["Si", 0.8743, 0.6314, 0.3883], ["Si", 0.9996, 0.2513, 0.3445], ["Si", 0.2538, 0.0017, 0.346], ["Si", 0.0006, 0.7527, 0.3449], ["Si", 0.2524, 0.4997, 0.3446], ["Si", 0.4974, 0.2482, 0.3455], ["Si", 0.7492, 0.9996, 0.345], ["Si", 0.4972, 0.75, 0.3452], ["Si", 0.7538, 0.5019, 0.3446], ["Si", 0.125, 0.125, 0.3011], ["Si", 0.375, 0.375, 0.3011], ["Si", 0.125, 0.625, 0.3011], ["Si", 0.375, 0.875, 0.3011], ["Si", 0.625, 0.125, 0.3011], ["Si", 0.875, 0.375, 0.3011], ["Si", 0.625, 0.625, 0.3011], ["Si", 0.875, 0.875, 0.3011], ["Si", 0.0, 0.0, 0.2581], ["Si", 0.25, 0.25, 0.2581], ["Si", 0.0, 0.5, 0.2581], ["Si", 0.25, 0.75, 0.2581], ["Si", 0.5, 0.0, 0.2581], ["Si", 0.75, 0.25, 0.2581], ["Si", 0.5, 0.5, 0.2581], ["Si", 0.75, 0.75, 0.2581], ["Si", 0.125, 0.375, 0.2151], ["Si", 0.375, 0.125, 0.2151], ["Si", 0.125, 0.875, 0.2151], ["Si", 0.375, 0.625, 0.2151], ["Si", 0.625, 0.375, 0.2151], ["Si", 0.875, 0.125, 0.2151], ["Si", 0.625, 0.875, 0.2151], ["Si", 0.875, 0.625, 0.2151], ["Si", 0.0, 0.25, 0.172], ["Si", 0.25, 0.0, 0.172], ["Si", 0.0, 0.75, 0.172], ["Si", 0.25, 0.5, 0.172], ["Si", 0.5, 0.25, 0.172], ["Si", 0.75, 0.0, 0.172], ["Si", 0.5, 0.75, 0.172], ["Si", 0.75, 0.5, 0.172], ["Si", 0.125, 0.125, 0.129], ["Si", 0.375, 0.375, 0.129], ["Si", 0.125, 0.625, 0.129], ["Si", 0.375, 0.875, 0.129], ["Si", 0.625, 0.125, 0.129], ["Si", 0.875, 0.375, 0.129], ["Si", 0.625, 0.625, 0.129], ["Si", 0.875, 0.875, 0.129], ["Si", 0.9998, 0.9992, 0.0855], ["Si", 0.2491, 0.2512, 0.0848], ["Si", 0.0002, 0.4998, 0.0846], ["Si", 0.251, 0.749, 0.0865], ["Si", 0.4985, 0.0007, 0.0877], ["Si", 0.751, 0.2487, 0.0866], ["Si", 0.5012, 0.499, 0.0849], ["Si", 0.7515, 0.7479, 0.0848], ["Si", 0.1252, 0.3744, 0.0402], ["Si", 0.3726, 0.1203, 0.0437], ["Si", 0.1262, 0.874, 0.0435], ["Si", 0.3735, 0.6236, 0.0421], ["Si", 0.6296, 0.3737, 0.0428], ["Si", 0.8724, 0.1219, 0.043], ["Si", 0.6247, 0.8791, 0.0451], ["Si", 0.8734, 0.6226, 0.0397], ["Si", 0.9836, 0.2565, 0.9995], ["Si", 0.2697, 0.9754, 0.9996], ["Si", 0.0165, 0.7387, 0.9995], ["Si", 0.2252, 0.5272, 0.9978], ["Si", 0.5183, 0.2276, 0.0042], ["Si", 0.7236, 0.0216, 0.9997], ["Si", 0.4837, 0.772, 0.0038], ["Si", 0.7773, 0.4671, 0.9968], ["Zn", 0.6702, 0.6926, 0.8238], ["O", 0.4863, 0.4438, 0.7044], ["O", 0.2531, 0.0089, 0.8673], ["O", 0.0834, 0.654, 0.6902], ["Zn", 0.6042, 0.3102, 0.5912], ["Zn", 0.9149, 0.6309, 0.5562], ["O", 0.3295, 0.151, 0.7795], ["O", 0.3577, 0.8886, 0.7966], ["Lu", 0.8881, 0.127, 0.5981], ["O", 0.9024, 0.3077, 0.8865], ["Lu", 0.8982, 0.5459, 0.6849], ["O", 0.6323, 0.0122, 0.8657], ["Lu", 0.8069, 0.4761, 0.8833], ["O", 0.6969, 0.6882, 0.8861], ["O", 0.1053, 0.2028, 0.8321], ["O", 0.0514, 0.4934, 0.5553], ["O", 0.7726, 0.5358, 0.5418], ["O", 0.4891, 0.977, 0.6759], ["O", 0.9787, 0.9905, 0.5622], ["O", 0.7671, 0.2784, 0.4782], ["Lu", 0.5822, 0.8742, 0.5368], ["Zn", 0.0699, 0.9918, 0.6664], ["Lu", 0.6867, 0.6194, 0.601], ["Lu", 0.0435, 0.7934, 0.7389], ["Zn", 0.8471, 0.4846, 0.7752], ["O", 0.0663, 0.8529, 0.6273], ["O", 0.2232, 0.0081, 0.9523], ["O", 0.2696, 0.7598, 0.4797], ["O", 0.8735, 0.8939, 0.7221], ["O", 0.044, 0.8996, 0.7978], ["O", 0.4493, 0.2864, 0.9653], ["O", 0.76, 0.9667, 0.9532], ["O", 0.2338, 0.7003, 0.5751], ["O", 0.045, 0.1752, 0.7461], ["O", 0.0095, 0.2347, 0.5436], ["Zn", 0.6704, 0.1743, 0.5219], ["O", 0.7942, 0.1187, 0.8104], ["O", 0.3714, 0.6869, 0.7245], ["Lu", 0.7659, 0.1713, 0.8754], ["O", 0.6215, 0.7939, 0.72], ["Zn", 0.2159, 0.0906, 0.7373], ["O", 0.8498, 0.3838, 0.7215], ["O", 0.2387, 0.7278, 0.8856], ["O", 0.7422, 0.1566, 0.7114], ["O", 0.0116, 0.1591, 0.6533], ["O", 0.0214, 0.7521, 0.5311], ["Lu", 0.6548, 0.3442, 0.6974], ["O", 0.5583, 0.7319, 0.9619], ["O", 0.1686, 0.9373, 0.7126], ["Zn", 0.4171, 0.3539, 0.5107], ["Zn", 0.2443, 0.5759, 0.7011], ["Zn", 0.6953, 0.9329, 0.813], ["O", 0.7312, 0.5066, 0.9502], ["O", 0.2681, 0.2499, 0.6041], ["O", 0.703, 0.5297, 0.6656], ["O", 0.5122, 0.4604, 0.4757], ["O", 0.5135, 0.6946, 0.6332], ["Zn", 0.2726, 0.2678, 0.8271], ["O", 0.7447, 0.795, 0.4756], ["O", 0.9732, 0.9826, 0.4729], ["Zn", 0.1513, 0.5973, 0.9142], ["O", 0.3054, 0.4766, 0.5364], ["Lu", 0.1707, 0.6169, 0.5167], ["O", 0.8912, 0.6524, 0.6204], ["O", 0.5565, 0.4718, 0.5792], ["O", 0.4811, 0.9729, 0.483], ["Zn", 0.4145, 0.6803, 0.8666], ["O", 0.199, 0.3173, 0.8941], ["Zn", 0.9286, 0.9417, 0.928], ["Lu", 0.5467, 0.4183, 0.8262], ["Lu", 0.1699, 0.3214, 0.6591], ["O", 0.1734, 0.6799, 0.7884], ["O", 0.4994, 0.2184, 0.5371], ["Lu", 0.3813, 0.3174, 0.7419], ["O", 0.8835, 0.3645, 0.9873], ["O", 0.7988, 0.9852, 0.6348], ["O", 0.02, 0.4393, 0.6461], ["Lu", 0.8814, 0.3762, 0.5255], ["Zn", 0.342, 0.6043, 0.7822], ["O", 0.5693, 0.0086, 0.7741], ["Zn", 0.0699, 0.5886, 0.8227], ["Zn", 0.6677, 0.1612, 0.7702], ["O", 0.1207, 0.1323, 0.442], ["O", 0.6215, 0.1272, 0.9879], ["O", 0.7227, 0.0138, 0.5303], ["O", 0.972, 0.4559, 0.4711], ["Zn", 0.0874, 0.3436, 0.7613], ["O", 0.7325, 0.5188, 0.8191], ["O", 0.0341, 0.1771, 0.9615], ["Zn", 0.4851, 0.8642, 0.6302], ["Lu", 0.1799, 0.3268, 0.5519], ["Lu", 0.6329, 0.8577, 0.9091], ["O", 0.455, 0.848, 0.8862], ["O", 0.4703, 0.5191, 0.8893], ["Zn", 0.8812, 0.8373, 0.6177], ["Lu", 0.3916, 0.5805, 0.5894], ["Lu", 0.1453, 0.8786, 0.5667], ["O", 0.6272, 0.6238, 0.4376], ["O", 0.2675, 0.5141, 0.6393], ["Lu", 0.1236, 0.1349, 0.9013], ["O", 0.3767, 0.8704, 0.9881], ["O", 0.2047, 0.4065, 0.7215], ["Lu", 0.4443, 0.8822, 0.7381], ["Lu", 0.1007, 0.6156, 0.6239], ["O", 0.4608, 0.9706, 0.5826], ["O", 0.1172, 0.6311, 0.985], ["O", 0.1254, 0.6172, 0.4421], ["Zn", 0.603, 0.5521, 0.5196], ["O", 0.0045, 0.4353, 0.802], ["Zn", 0.9131, 0.2104, 0.7061], ["O", 0.2628, 0.2831, 0.4823], ["O", 0.6235, 0.1274, 0.4416], ["Lu", 0.9832, 0.079, 0.8046], ["O", 0.9485, 0.0434, 0.8819], ["O", 0.2703, 0.499, 0.9503], ["O", 0.6652, 0.3382, 0.8735], ["O", 0.0151, 0.5515, 0.8787], ["O", 0.9732, 0.8021, 0.9566], ["O", 0.7534, 0.792, 0.5699], ["Lu", 0.8641, 0.885, 0.5196], ["Lu", 0.543, 0.6252, 0.6956], ["O", 0.7654, 0.2626, 0.5698], ["Zn", 0.0666, 0.0892, 0.5151], ["O", 0.8842, 0.6457, 0.7465], ["Lu", 0.4139, 0.1359, 0.6377], ["Lu", 0.3794, 0.3588, 0.9107], ["O", 0.4967, 0.63, 0.8132], ["Lu", 0.4356, 0.0448, 0.8326], ["Zn", 0.3035, 0.8904, 0.9134], ["Zn", 0.7719, 0.7814, 0.7597], ["Zn", 0.3908, 0.075, 0.5323], ["Zn", 0.0502, 0.3638, 0.8611], ["Lu", 0.713, 0.9713, 0.6939], ["O", 0.3452, 0.4247, 0.7986], ["O", 0.5692, 0.2421, 0.6451], ["O", 0.2241, 0.0374, 0.5361], ["O", 0.4324, 0.2434, 0.8558], ["O", 0.5266, 0.69, 0.5465], ["O", 0.5804, 0.3119, 0.7651], ["Lu", 0.2021, 0.8458, 0.8298], ["O", 0.3064, 0.1905, 0.6902], ["Zn", 0.5894, 0.5888, 0.9262]]}, "definitions": "The barrier for holes is the channel's valence edge less the insulator's, and that for electrons is the insulator's conduction edge less the channel's. By our own rule, the glass's valence edge passes over one filled level for every 20 anions, which in oxides usually puts it 0.2 to 0.7 eV under the highest, and with nitrogen can put it further. Its conduction edge passes over up to as many empty levels that are spread over fewer than ten atoms.", "run_times": ["r²SCAN and HSE06 on the channel's crystal in our DFT code (8 atoms): 26 s on 16 vCPUs (Intel Xeon).", "melt, quench and vibrations of the glass with PET-MAD, 6 runs (117 atoms): 1,003 to 3,613 s each on 4 vCPUs (AMD EPYC, Intel Xeon).", "r²SCAN relaxation of the glass in our DFT code, 6 runs (117 atoms): 285 to 1,067 s each on 16 vCPUs (AMD EPYC, Intel Xeon).", "levels of the glass in our DFT code, once with HSE06 and twice with dielectric-dependent PBE0, 6 runs (117 atoms): 685 to 1,386 s each on 16 vCPUs (AMD EPYC, Intel Xeon).", "melt and quench of the insulator on the channel with PET-MAD, 10 runs (230 atoms): 539 to 2,230 s each on 16 vCPUs (AMD EPYC, Intel Xeon).", "r²SCAN relaxation of the stack in our DFT code, 10 runs (230 atoms): 140 to 418 s each on 16 vCPUs (AMD EPYC, Intel Xeon)."]}